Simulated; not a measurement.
{"formula": "AgNiF4", "space_group": "Cmmm", "property": "magnetocrystalline anisotropy and orbital moments", "method": {"name": "r²SCAN with spin–orbit coupling, by second variation with a local stand-in for r²SCAN's exchange–correlation kernel in the spins' response", "program": "dft", "known_error": "On 20 ferromagnetic metals in our tests, given their measured structures and orders, it had the measured easy direction for 15 and the anisotropy constant within a factor of two for 10, but another order can reverse its sign."}, "notes": ["The finest k-mesh has 4,096 points, with 54 empty bands and a smearing of 0.1 eV.", "An element's sites are numbered as they come in the structure.", "The remaining notes are on the crystal's structure and ground state.", "r²SCAN+U can choose the wrong magnetic order, or give one to a crystal that really has none."], "caution": "The crystal's structure or ground state is in some doubt; see the notes after the results.", "structure": {"cell": {"a": 6.764, "b": 7.072, "c": 3.21}, "sites": [["Ag", "2a", 0, 0, 0], ["Ni", "2c", 0.5, 0, 0.5], ["F", "4g", 0.3119, 0, 0], ["F", "4j", 0, 0.2279, 0.5]], "relaxed_in": "r²SCAN+U (U = 2.4 eV on Ni)", "starting_structure": "a calculated one from the Open Quantum Materials Database"}, "values": {"anisotropy_constant_MJ_per_m3": null}, "ground_state": {"method": "r²SCAN+U", "program": "dft", "energy_above_hull_meV_per_atom": 68, "magnetic_order": "ferrimagnetic"}, "notes_on_the_results": {"notes": ["None of the figures below is given as a value, since it is an oxide or a halide that comes out as a metal, which is often false and then spoils the anisotropy.", "Spin–orbit coupling is added to the collinear state by second variation. In r²SCAN the spin moments within atomic spheres are Ag −0.49, Ni 1.56, F2 −0.04 μB. This calculation leaves out the U, so its moments and gap differ from the ground state's. The net spin moment gives μ₀M = 0.15 T. The magnetic atoms are taken to be those of Ag and Ni.", "The easiest direction comes out as a. Spins along b cost 0.247 meV per magnetic atom more, and along c, the hardest, 0.683. The barrier between the first two is K = 1.03 MJ/m³, to within about 0.01 from the k-points and their smearing.", "Orbital moments within atomic spheres, in second variation, with the spins along a and then along b, and positive where parallel to the atom's spin: Ag 0.033 and 0.119; Ni 0.069 and 0.080; F1 0.001 and −0.004; F2 −0.002 and −0.002 μB.", "In the calculated order, spins are parallel out to 3.21 Å, and opposed in all of the Ag–Ni pairs at 3.74 Å and in all at 3.88 Å. The real crystal's pattern can be another.", "The remaining notes are on the crystal's structure and ground state.", "Another structure of this formula, one from Alexandria in space group P2_1/c, lies 45 meV per atom below the crystal.", "The crystal comes out as a metal with its U, which suits insulators: a U favours moments, and an order of charges or orbitals that would open a gap can be missed."]}, "run_times": {"this_property": ["r²SCAN single point with force-theorem magnetic anisotropy (6 atoms, 512 k-points, spin-polarised): 59 s on 4 vCPUs (Intel Xeon).", "r²SCAN single point with force-theorem magnetic anisotropy (6 atoms, 512 k-points, 4,096-point k-mesh for the non-self-consistent bands, spin-polarised): 85 s on 16 vCPUs (Intel Xeon).", "pymatgen, Ewald sums of magnetic dipoles: 1 s on 4 vCPUs (AMD EPYC).", "Together these used 27 vCPU-minutes."]}}